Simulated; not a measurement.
{"formula": "Cs2Ce(PO4)2", "space_group": "P-3m1", "property": "relaxed structure and formation energy", "method": {"name": "r²SCAN", "program": "dft", "known_error": "On oxides and halides in our tests, it missed measured formation enthalpies by 0.07 eV per atom and volumes by 1% on average. Its competing phases and elements may have used any of our builds. Put on one zero, their energies agreed within 0.13 meV per atom in nine of ten, but about one magnetic run in fifty ended in another state."}, "notes": ["A learned potential took the relaxation's first steps, and DFT finished it. No distortion of lower symmetry was looked for, except any that an order of spins or orbitals brings, so the crystal may be unstable against one.", "The hull is built from a list of measured and predicted phases of these elements, in the same method. Most of those were relaxed by a learned potential and then loosely by DFT, which in a few left the potential's cell as it was.", "A label such as O1 counts that element's sites, in the structure's order.", "The formation energy is relative to bcc Cs, fcc Ce, black P (measured enthalpies usually start from red P or else from white P, which lies higher) and O₂ molecules.", "Our list of phases has no other structure of this formula, so none was compared.", "The gap in r²SCAN is typically 20 to 30% too narrow, by our tests."], "values": {"formation_energy_eV_per_atom": -2.782, "energy_above_hull_meV_per_atom": 0, "cohesive_energy_eV_per_atom": 5.46, "band_gap_eV": 1.74, "gap_is_direct": true, "least_direct_gap_eV": 1.74, "density_g_per_cm3": 3.74, "volume_Å3_per_atom": 20.38, "magnetic_order": "none", "dimensions_of_bonding": 3, "is_polar": false, "nearest_neighbours_Å": {"P–O": 1.51, "Ce–O": 2.24, "Cs–O": 2.96}, "neighbours": {"Cs": "10 O (1 at 2.96, 3 at 3.29 and 6 at 3.41 Å)", "Ce": "6 O at 2.24 Å [CeO₆ octahedron]", "P": "4 O (1 at 1.51 and 3 at 1.55 Å)", "O1": "1 P at 1.51 Å and 4 Cs (1 at 2.96 and 3 at 3.29 Å)", "O2": "1 P at 1.55 Å, 1 Ce at 2.24 Å and 2 Cs at 3.41 Å"}, "shortest_distances_of_other_pairs_Å": {"Cs–P": 3.54}, "lowest_mixture_of_other_formulas": [{"formula": "Cs5P3O10", "space_group": "C2/c", "share_of_atoms": 0.462, "formation_energy_eV_per_atom": -2.429, "structure_is_by_analogy": true}, {"formula": "CsCe2(PO4)3", "space_group": "R-3c", "share_of_atoms": 0.462, "formation_energy_eV_per_atom": -2.913, "structure_is_by_analogy": true}, {"formula": "CeO2", "space_group": "Fm-3m", "share_of_atoms": 0.077, "formation_energy_eV_per_atom": -3.718, "structure_is_from": "the Materials Project"}], "energy_above_that_mixture_meV_per_atom": -30}, "structure": {"cell": {"a": 5.683, "c": 9.469}, "sites": [["Cs", "2d", "1/3", "2/3", 0.3341], ["Ce", "1a", 0, 0, 0], ["P", "2d", "1/3", "2/3", 0.8058], ["O", "2d", "1/3", "2/3", 0.6464], ["O", "6i", 0.1857, 0.8143, 0.8631]], "relaxed_in": "r²SCAN", "before_relaxation": {"source": "a guess, made by putting other elements into another crystal's structure, and relaxing or resizing it with learned potentials", "space_group": "P-3m1", "cell": {"a": 5.642, "c": 9.579}, "sites": [["Cs", "2d", "1/3", "2/3", 0.3383], ["Ce", "1a", 0, 0, 0], ["P", "2d", "1/3", "2/3", 0.8061], ["O", "2d", "1/3", "2/3", 0.6487], ["O", "6i", 0.1852, 0.8148, 0.8628]]}}, "notes_on_the_results": {"notes": ["Through its 6 O, Ce shares corners with 6 P. Through its 4 O, P shares corners with 3 Ce. That count leaves out Cs.", "The relaxed crystal is itself among the listed phases, one built by analogy with a form of Cs₂ZrP₂O₈.", "No moments survive from a start with parallel spins.", "The band gap is direct, at A."]}, "run_times": {"relaxation_and_ground_state": ["The learned potential PET-MAD, first guess at the structure, which DFT may not use (13 atoms): 16 s on 4 vCPUs (Intel Xeon).", "r²SCAN single point, 2 runs (13 atoms): 12 s (48 k-points, spin-polarised) and 26 s (196 k-points) on 4 vCPUs (Intel Xeon).", "r²SCAN relaxation (13 atoms, 48 k-points, 5 steps): 11 s on 4 vCPUs (Intel Xeon).", "r²SCAN single point with band energies, 2 runs (13 atoms, 48 k-points): 9 s (bands at 12 k-points) and 14 s (bands at 51 k-points) on 4 vCPUs (Intel Xeon).", "Together these used 5.9 vCPU-minutes."]}}